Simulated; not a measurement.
{"formula": "Tl2Fe2Br7", "space_group": "Cm", "property": "relaxed structure and formation energy", "method": {"name": "r²SCAN+U+rVV10 (U = 2.5 eV on Fe)", "program": "our DFT code", "known_error": "On oxides and halides with a U in our tests, it missed measured formation enthalpies by 0.03 eV per atom and volumes by 2% on average. Its competing phases and elements may have used any of our builds. Put on one zero, their energies agreed within 0.13 meV per atom in nine of ten, but about one magnetic run in fifty ended in another state."}, "notes": ["A learned potential took the relaxation's first steps, and DFT finished it. No distortion of lower symmetry was looked for, except any that an order of spins or orbitals brings, so the crystal may be unstable against one.", "The values with spin–orbit coupling rest on a further run, with no atom moved and the spins started along c. All the others leave it out. In our tests on six compounds, our DFT code and VASP differed by 0.01 eV per atom on average in the coupling's effect on the formation energy.", "The hull is built from a list of measured and predicted phases of these elements, in the same method. Most of those were relaxed by a learned potential and then loosely by DFT, which in a few left the potential's cell as it was.", "The energies of the metals with a U, and of O₂, F₂ and Cl₂, each have a shift that is fitted to measured formation enthalpies.", "A label such as Fe1 counts that element's sites, in the structure's order.", "The formation energy is relative to hcp Tl, Fe's fitted energy and solid Br₂.", "Our list of phases has no other structure of this formula, so none was compared.", "In our tests on five chlorides and bromides, the gap in r²SCAN with a U was up to 1.5 eV too narrow.", "r²SCAN+U+rVV10 can choose the wrong magnetic order, or give one to a crystal that really has none.", "With a U, an order of the d orbitals can distort a crystal far more than it really does."], "caution": "Some of these results are doubtful; see the notes after them.", "values": {"formation_energy_eV_per_atom": -0.75, "energy_above_hull_meV_per_atom": 88, "band_gap_eV": 1.8, "gap_is_direct": false, "least_direct_gap_eV": 1.87, "density_g_per_cm3": 4.62, "volume_Å3_per_atom": 35.28, "magnetic_order": "ferrimagnetic", "kind_of_order_is_decided_in_this_method": false, "net_moment_μB_per_formula_unit": 1.0, "formation_energy_with_spin_orbit_eV_per_atom": -0.715, "band_gap_with_spin_orbit_eV": 1.77, "dimensions_of_bonding": 3, "is_polar": true, "nearest_neighbours_Å": {"Fe–Br": 2.36, "Tl–Br": 3.24}, "neighbours": {"Tl": "7 Br at 3.24 to 3.47 Å", "Fe1": "3 Br at 2.37 Å [FeBr₃ trigonal plane]", "Fe2": "4 Br at 2.36 Å [FeBr₄ tetrahedron]", "Br1, Br2, Br3, Br4 and Br5": "1 Fe at 2.36 to 2.37 Å and 2 Tl at 3.24 to 3.47 Å"}, "lowest_mixture_of_other_formulas": [{"formula": "TlFeBr3", "space_group": "Pnma", "share_of_atoms": 0.682, "formation_energy_eV_per_atom": -0.907, "structure_is_from": "the Materials Project"}, {"formula": "TlBr3", "space_group": "C2/m", "share_of_atoms": 0.182, "formation_energy_eV_per_atom": -0.577, "structure_is_by_analogy": true}, {"formula": "FeBr2", "space_group": "P-3m1", "share_of_atoms": 0.136, "formation_energy_eV_per_atom": -0.838, "structure_is_from": "the Materials Project"}], "energy_above_that_mixture_meV_per_atom": 88}, "structure": {"cell": {"a": 10.752, "b": 11.241, "c": 6.847, "beta": 110.28}, "sites": [["Tl", "4b", 0, 0.2434, 0], ["Fe", "2a", 0.1609, 0, 0.5513], ["Fe", "2a", 0.745, 0, 0.4186], ["Br", "2a", 0.1536, 0, 0.2008], ["Br", "2a", 0.5115, 0, 0.2859], ["Br", "2a", 0.8217, 0, 0.7856], ["Br", "4b", 0.1821, 0.187, 0.7185], ["Br", "4b", 0.3202, 0.3265, 0.3008]], "relaxed_in": "r²SCAN+U+rVV10 (U = 2.5 eV on Fe)", "before_relaxation": {"source": "a calculated one from the Alexandria database", "space_group": "C2/m", "cell": {"a": 10.315, "b": 12.864, "c": 6.854, "beta": 99.5}, "sites": [["Tl", "4g", 0, 0.2952, 0], ["Fe", "4i", 0.2254, 0, 0.4291], ["Br", "2c", 0, 0, 0.5], ["Br", "4i", 0.3708, 0, 0.7369], ["Br", "8j", 0.2498, 0.1544, 0.2476]]}}, "notes_on_the_results": {"notes": ["The crystal's relaxation moved far from the starting structure.", "The crystal's relaxation began in space group C2/m with 11 atoms in the primitive cell, and didn't keep that symmetry.", "Through its 7 Br, Tl shares edges with 3 Tl and 1 Fe, and corners with 1 Tl and 5 Fe. Through its 3 Br, Fe1 shares corners with 6 Tl. Through its 4 Br, Fe2 shares edges with 2 Tl, and corners with 4 Tl.", "The magnetic order is undecided, since the order that was lowest in rougher runs has no final run on this structure.", "The pattern of the opposed spins is in doubt, since the order that was lowest in rougher runs seems to lack a change of structure by which the ground state gained.", "Against the structure on which the magnetic orders were first compared, the lowest one's relaxation shifts atoms by up to 1.42 Å.", "Occupations of the d shells' natural orbitals, out of 1 for each spin, with U = 2.5 eV on Fe: Fe2, majority 1.00 × 5 and minority 0.28, 0.26, 0.25, 0.13, 0.12; Fe1, majority 1.00 × 4, 0.99 and minority 0.96, 0.15, 0.13, 0.03 × 2.", "The electrons with a U may settle in several states, and this is the lowest that a search found in this cell. The orbitals with a U have less symmetry than the starting structure, and the atoms were free to follow.", "The band gap is indirect, from a point near k = (0.17, 0, 0.17) to the zone-boundary point k = (1, 0, −0.5). Both edges of the gap belong to the minority spin. The least direct gap within one spin lies at a point near k = (0.23, 0, 0.16). Here k is in the reciprocal axes of the conventional cell."]}, "run_times": {"relaxation_and_ground_state": ["The learned potential PET-OMat, first guess at the structure, which DFT may not use (11 atoms): 7 s on 4 vCPUs (Intel Xeon).", "Our DFT code, r²SCAN+U+rVV10 single point, 2 runs (11 atoms, spin-polarised): 86 s (24 k-points) and 94 s (30 k-points) on 4 vCPUs (Intel Xeon).", "Our DFT code, r²SCAN+U+rVV10 single point, 2 runs (spin-polarised, light settings): 70 s (11 atoms, 75 k-points) and 84 s (22 atoms, 40 k-points) on 16 vCPUs (Intel Xeon).", "Our DFT code, r²SCAN+U+rVV10 search for the lowest filling of the orbitals, 3 runs (11 atoms, spin-polarised, light settings): from 45 s (9 k-points) to 4.0 min (8 k-points) on 4 vCPUs, summing to 6.8 min.", "Our DFT code, r²SCAN+U+rVV10 single point, 12 runs (11 atoms): from 17 s (48 k-points, light settings) to 40 s (24 k-points, spin-polarised, light settings) on 4 vCPUs (Intel Xeon), summing to 6.1 min.", "Our DFT code, r²SCAN+U+rVV10 single point, 42 runs (spin-polarised): from 9 s (11 atoms, 90 k-points, light settings) to 84 s (22 atoms, 32 k-points, light settings) on 16 vCPUs, summing to 15 min.", "Our DFT code, r²SCAN+U+rVV10 relaxation, 18 runs (spin-polarised): from 11 s (11 atoms, 48 k-points, 2 steps) to 2.1 min (11 atoms, 48 k-points, 12 steps) on 16 vCPUs, summing to 13 min.", "Our DFT code, r²SCAN+U+rVV10 single point with band energies, 3 runs (11 atoms, spin-polarised): from 6 s (18 k-points, bands at 17 k-points) to 28 s (96 k-points, bands at 48 k-points) on 16 vCPUs, summing to 53 s.", "Our DFT code, r²SCAN+U+rVV10+SOC single point with band energies (11 atoms, 18 k-points, bands at 17 k-points): 33 s on 16 vCPUs (Intel Xeon).", "Together these used 9.4 vCPU-hours."]}}